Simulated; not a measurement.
{"molecule": "CuI", "what": "How copper monoiodide ionises, takes up an electron and breaks into ions, in the gas", "formula": "CuI", "about": "Each species is calculated as one molecule in vacuum, in its lowest form found. Molecules are chosen to fill series, and some have never been made.", "series": ["The ions of MI, in the gas", "The ions of CuX, in the gas", "Ions by the loss of I from MI, in the gas", "Ions by the loss of X from CuX, in the gas"], "method": {"program": "PySCF 2.15.1, with density fitting. Our own code converges most of its orbitals, by direct minimisation, moves the atoms, and does some of its sums in a faster order.", "structures": "Relaxed in ωB97X-D3(BJ) and def2-TZVP (def2-SVP on C and H past 12 atoms), with core potentials beyond Kr, and with diffuse s and p functions for an anion. Differences of its forces gave the harmonic vibrations. Hirshfeld's charges and spins rest on spherical, spin-restricted Hartree–Fock atoms in their ground configurations, with fractional fillings.", "search": "A neutral's shapes, conformers and spins were searched with the learned potential OrbMol-v2, and then with DFT. Each ion was relaxed in its likely spins, first in def2-SVP, from the neutral's structure, from forms that the potential proposed and, with up to 8 atoms, from stretched and bent ones. It's the lowest form that any start reached, even if its bonds changed. Other isomers weren't searched for, and may lie lower.", "energies": "Differences of single points on those structures, with all electrons and scalar relativity (X2C), in x2c-TZVPPall with diffuse s, p and d functions (on H, x2c-TZVPall with a diffuse s). Each electronic state is the lowest found in ωB97X-D3(BJ), and the other methods start from it. Open shells are unrestricted, and so is a singlet where that was found to lower it. The main method is ωB97M-V, whose VV10 term is added after convergence, and B2GP-PLYP is a double hybrid. Each species has the spin that is lowest in ωB97M-V, unless all three other functionals put another lower. PBE0, and r²SCAN more so, tend to spread a hole or an extra electron too widely, which makes such ions too stable. An anion counts only if it holds its electron, in ωB97M-V and at its own structure, since the energy of one that doesn't depends on the basis.", "CCSD(T)": "On BHandHLYP's determinant of the same state, in x2c-QZVPPall with diffuse s to f functions (on H, x2c-TZVPPall with diffuse s and p). The empty orbitals are cut to the natural ones with fillings over about 10⁻⁴, and MP2 adds the rest. The valence is correlated, with the outer core of groups 1 to 12 and the filled d shell of groups 13 and 14. It isn't extrapolated to a complete basis.", "shared_terms": "Every method's value includes the same spin–orbit shift, from two-component X2C with Boettger's screening, in a split-valence basis, with 30% exact and 70% non-collinear Slater exchange, whose spin part is scaled where a transition metal's spin would otherwise change. In tests that scaling itself lowered a state by up to 0.14 eV (2% of an ionisation energy), and which states had it isn't recorded. The shift can also miss much of a degenerate level's lowering, which matters most in small radicals of heavy metals. Adiabatic values and thresholds are for 0 K, with the same unscaled zero-point energies. Vertical ones have none. An affinity is positive where the anion lies below the neutral.", "neutrals_whose_search_was_refined_in_PBE0-D3(BJ)_in_dft": ["CuI"]}, "checks_against_measurements": ["On 24 measured vertical ionisation energies of transition metals' compounds (d⁰ and d¹⁰ halides and oxides, metallocenes and two carbonyls), ωB97M-V is off by a mean of 0.22 eV (2.3%), which passes the limit of 5% that was set beforehand, as do its trends. Its mean signed error is -0.7%, and its largest is 0.64 eV. Its differences between related molecules are 32% off, and 27 of the 30 that are clearly not zero have the right sign. The other methods' mean errors are PBE0-D3(BJ) 3.5% on 24, r²SCAN-D4 4.2% on 24, B2GP-PLYP-D3(BJ) 4.2% on 24, CCSD(T) 1.6% on 16.", "On 23 measured adiabatic ionisation energies of transition metals' compounds (small oxides, carbonyls, Cp compounds and three monofluorides), ωB97M-V is off by a mean of 0.22 eV (2.9%), which passes the limit of 5% that was set beforehand, as do its trends. It had no case like this one, so this counts as unchecked.", "On 36 measured adiabatic electron affinities of transition metals' compounds (mostly oxides and carbonyls, with only two halides), ωB97M-V is off by a mean of 0.20 eV (9.8%), which passes the limit of 12% that was set beforehand, as do its trends. It had no case like this one, so this counts as unchecked.", "On 14 measured vertical detachment energies (two thirds of them of metal halides' closed-shell anions), ωB97M-V is off by a mean of 0.13 eV (2.7%), but that is too few to judge. It gave no value for 1 more. Its mean signed error is -2.0%, and its largest is 0.22 eV. Its differences between related molecules are 17% off, and 5 of the 5 that are clearly not zero have the right sign. The other methods' mean errors are PBE0-D3(BJ) 11.1% on 14, r²SCAN-D4 15.0% on 14, B2GP-PLYP-D3(BJ) 5.4% on 14, CCSD(T) 1.2% on 14.", "On 16 measured thresholds of dissociative ionisation (of halomethanes, three hydrides and three carbonyls), ωB97M-V is off by a mean of 0.25 eV (2.1%), which passes the limit of 3% that was set beforehand, as do its trends. It had no case like this one, so this counts as unchecked.", "Vertical affinities and the other thresholds have no check of their own."], "check_of_the_search": "120 of these molecules, of up to 25 atoms, were drawn at random and calculated again from other starts, with twice the search. Of 63 main-group ones, 59 kept their ionisation energies and adiabatic affinity within 0.05 eV (about 0.5% of an ionisation energy), and in 1 a value changed by over 0.2 eV or only one search found the ion. Of 57 with a transition metal, 54 kept their ionisation energies and adiabatic affinity within 0.05 eV (about 0.5% of an ionisation energy), and in none a value changed by over 0.2 eV or only one search found the ion.", "check_in_a_second_code": "Psi4 1.11 repeated ωB97M-V's single points for 56 small molecules drawn at random, from its own first guess and with no search for the electronic state. Of 99 adiabatic ionisation energies and affinities, 88 agree within 0.02 eV (about 0.2% of an ionisation energy, or 1% of an affinity), and 9 differ by over 0.1 eV. In 8 of those Psi4's total energies are the higher, as they would be if it stopped in a higher state. The median difference is 0.3 meV. ", "doubts": ["ωB97X-D3(BJ)'s bonds from iodine to heavy atoms are often 1 to 2% shorter than PBE0-D3(BJ)'s, and probably too short and stiff. We estimate that this lowers every method's vertical affinity and detachment energy by about 0.05 eV for each iodine, and by up to 0.3 eV (10 to 17%) in SnI4.", "Some of these results are doubtful; see the notes after them."], "ionisation": {"vertical_ionisation_energy": {"eV": {"ωB97M-V": 8.76, "PBE0-D3(BJ)": 8.8, "r²SCAN-D4": 8.72, "B2GP-PLYP-D3(BJ)": 8.8, "CCSD(T)": 8.8}, "agreement": "They agree on its sign, and span 0.08 eV (1% of ωB97M-V's).", "of_which_eV": {"spin–orbit": -0.3}}, "adiabatic_ionisation_energy": {"eV": {"ωB97M-V": 8.75, "PBE0-D3(BJ)": 8.8, "r²SCAN-D4": 8.75, "B2GP-PLYP-D3(BJ)": 8.79, "CCSD(T)": 8.79}, "agreement": "They agree on its sign, and span 0.05 eV (1% of ωB97M-V's).", "of_which_eV": {"zero-point": 0.0, "spin–orbit": -0.3}}, "the_ion's_relaxation_from_the_neutral's_structure_in_ωB97M-V_eV": -0.01, "the_orbital_that_is_emptied_in_ωB97M-V": {"percent_on": {"I 5p": 92, "Cu 3d": 7}, "rms_radius_Å": 1.6, "without_that_electron_it_is_a": "doublet"}}, "attachment": {"vertical_electron_affinity": {"eV": {"ωB97M-V": 1.26, "PBE0-D3(BJ)": 1.36, "r²SCAN-D4": 1.54, "B2GP-PLYP-D3(BJ)": 1.29, "CCSD(T)": 1.34}, "agreement": "They agree on its sign, and span 0.28 eV (22% of ωB97M-V's).", "of_which_eV": {"spin–orbit": -0.02}}, "adiabatic_electron_affinity": {"eV": {"ωB97M-V": 1.33, "PBE0-D3(BJ)": 1.43, "r²SCAN-D4": 1.59, "B2GP-PLYP-D3(BJ)": 1.36, "CCSD(T)": 1.4}, "agreement": "They agree on its sign, and span 0.26 eV (20% of ωB97M-V's).", "of_which_eV": {"zero-point": 0.0, "spin–orbit": -0.02}}, "anion's_vertical_detachment_energy": {"eV": {"ωB97M-V": 1.44, "PBE0-D3(BJ)": 1.53, "r²SCAN-D4": 1.72, "B2GP-PLYP-D3(BJ)": 1.46, "CCSD(T)": 1.5}, "agreement": "They agree on its sign, and span 0.28 eV (19% of ωB97M-V's).", "of_which_eV": {"spin–orbit": -0.02}}, "the_ion's_relaxation_from_the_neutral's_structure_in_ωB97M-V_eV": -0.07, "the_extra_electron's_orbital_in_the_relaxed_anion_in_ωB97M-V": {"percent_on": {"Cu 4s": 70, "I 5p": 14, "beyond the free atoms' filled and partly filled shells": 11}, "rms_radius_Å": 2.4, "without_that_electron_it_is_a": "singlet"}}, "breaking": {"a_threshold_is": "The least energy that an electron has to bring, for two parts at rest in their lowest forms. An ion can appear later than that, since no barrier or rate of breaking is calculated, and attachment happens only at the molecule's resonances, which aren't calculated either. A negative threshold means that the step gives out energy. To break a bond into neutrals or an ion pair, an electron usually has to excite the molecule first, which can take several eV more than the energy given. Only the breaks that are listed were calculated, and another, such as one within a ligand or the loss of H2 or HX, may need less.", "breaks": [{"parts": [{"species": "Cu", "name": "copper atom", "spins": {"Cu": "doublet", "Cu⁺": "singlet", "Cu⁻": "singlet"}, "in_ωB97M-V_eV": {"adiabatic ionisation energy": 7.7, "adiabatic electron affinity": 1.09}}, {"species": "I", "name": "iodine atom", "spins": {"I": "doublet", "I⁺": "triplet", "I⁻": "singlet"}, "in_ωB97M-V_eV": {"adiabatic ionisation energy": 10.32, "adiabatic electron affinity": 2.92}}], "thresholds": [{"bond dissociation energy at 0 K": "CuI → Cu + I", "eV": {"ωB97M-V": 2.78, "PBE0-D3(BJ)": 2.75, "r²SCAN-D4": 2.84, "B2GP-PLYP-D3(BJ)": 2.76, "CCSD(T)": 2.79}, "agreement": "They agree on its sign, and span 0.09 eV (3% of ωB97M-V's).", "of_which_eV": {"zero-point": -0.02, "spin–orbit": -0.28}}, {"dissociative ionisation": "e⁻ + CuI → Cu⁺ + I + 2 e⁻", "eV": {"ωB97M-V": 10.48, "PBE0-D3(BJ)": 10.74, "r²SCAN-D4": 11.12, "B2GP-PLYP-D3(BJ)": 10.59, "CCSD(T)": 10.53}, "agreement": "They agree on its sign, and span 0.64 eV (6% of ωB97M-V's).", "of_which_eV": {"zero-point": -0.02, "spin–orbit": -0.28}, "dissociation_energy_of_CuI⁺_into_these_in_ωB97M-V_eV": 1.73}, {"dissociative ionisation": "e⁻ + CuI → Cu + I⁺ + 2 e⁻", "eV": {"ωB97M-V": 13.11, "PBE0-D3(BJ)": 13.11, "r²SCAN-D4": 13.23, "B2GP-PLYP-D3(BJ)": 13.03, "CCSD(T)": 13.04}, "agreement": "They agree on its sign, and span 0.20 eV (2% of ωB97M-V's).", "of_which_eV": {"zero-point": -0.02, "spin–orbit": -0.49}, "dissociation_energy_of_CuI⁺_into_these_in_ωB97M-V_eV": 4.36}, {"dissociative attachment": "e⁻ + CuI → Cu⁻ + I", "eV": {"ωB97M-V": 1.69, "PBE0-D3(BJ)": 1.66, "r²SCAN-D4": 1.6, "B2GP-PLYP-D3(BJ)": 1.69, "CCSD(T)": 1.55}, "agreement": "They agree on its sign, and span 0.14 eV (8% of ωB97M-V's).", "of_which_eV": {"zero-point": -0.02, "spin–orbit": -0.28}, "dissociation_energy_of_CuI⁻_into_these_in_ωB97M-V_eV": 3.03}, {"dissociative attachment": "e⁻ + CuI → Cu + I⁻", "eV": {"ωB97M-V": -0.14, "PBE0-D3(BJ)": -0.22, "r²SCAN-D4": -0.16, "B2GP-PLYP-D3(BJ)": -0.16, "CCSD(T)": -0.15}, "agreement": "They agree on its sign, and span 0.08 eV (57% of ωB97M-V's).", "of_which_eV": {"zero-point": -0.02, "spin–orbit": 0.03}, "dissociation_energy_of_CuI⁻_into_these_in_ωB97M-V_eV": 1.19}, {"ion pair": "e⁻ + CuI → Cu⁺ + I⁻ + e⁻", "eV": {"ωB97M-V": 7.56, "PBE0-D3(BJ)": 7.78, "r²SCAN-D4": 8.11, "B2GP-PLYP-D3(BJ)": 7.67, "CCSD(T)": 7.59}, "agreement": "They agree on its sign, and span 0.55 eV (7% of ωB97M-V's).", "of_which_eV": {"zero-point": -0.02, "spin–orbit": 0.03}}]}], "notes": ["In ωB97M-V the lowest dissociative ionisation here is e⁻ + CuI → Cu⁺ + I + 2 e⁻, at 10.48 eV. It's the lowest in the other methods too.", "In ωB97M-V the lowest dissociative attachment here is e⁻ + CuI → Cu + I⁻, at -0.14 eV. It's the lowest in the other methods too."]}, "structures": [{"species": "CuI", "spin": "singlet", "in_ωB97X-D3(BJ)": {"parts": [{"part": "Cu", "count": 1, "Hirshfeld_charge_e": 0.36}, {"part": "I", "count": 1, "distances_Å": {"Cu–I": 2.367}, "Hirshfeld_charge_e": -0.36}], "zero_point_energy_eV": 0.017, "harmonic_wavenumbers_cm⁻¹": "268", "atoms_Å": "Cu 0.000 0.000 0.000; I 0.063 0.877 2.197"}}, {"species": "CuI⁺", "spin": "doublet", "⟨S²⟩_in_ωB97M-V": 0.75, "starts_relaxed": {"by DFT": 4}, "in_ωB97X-D3(BJ)": {"parts": [{"part": "Cu", "count": 1, "Hirshfeld_charge_e": 0.64, "Hirshfeld_spin": 0.08}, {"part": "I", "count": 1, "distances_Å": {"Cu–I": 2.437}, "Hirshfeld_charge_e": 0.36, "Hirshfeld_spin": 0.92}], "zero_point_energy_eV": 0.013, "harmonic_wavenumbers_cm⁻¹": "214", "atoms_Å": "Cu 0.000 0.000 0.000; I 0.115 0.868 2.274"}}, {"species": "CuI⁻", "spin": "doublet", "⟨S²⟩_in_ωB97M-V": 0.75, "starts_relaxed": {"by DFT": 4}, "in_ωB97X-D3(BJ)": {"parts": [{"part": "Cu", "count": 1, "Hirshfeld_charge_e": -0.4, "Hirshfeld_spin": 0.9}, {"part": "I", "count": 1, "distances_Å": {"Cu–I": 2.516}, "Hirshfeld_charge_e": -0.6, "Hirshfeld_spin": 0.1}], "zero_point_energy_eV": 0.012, "harmonic_wavenumbers_cm⁻¹": "188", "atoms_Å": "Cu 0.000 0.000 0.000; I 0.036 0.969 2.322"}}], "notes_on_the_results": {"doubts": ["The spin–orbit shift, which is only rough for a transition metal's ions, is 0.49 eV for e⁻ + CuI → Cu + I⁺ + 2 e⁻ (and over 0.1 eV for the vertical ionisation energy, the adiabatic ionisation energy and 3 more thresholds)."]}, "run_times": ["ωB97X-D3(BJ) relaxations of a neutral species, with its vibrations, and its single points in four functionals and with spin–orbit coupling, and its ions at that structure, its Hartree–Fock orbitals and its dipole in small fields, in PySCF, 3 runs (1 to 2 atoms): 34 to 173 s each on 4 vCPUs (AMD EPYC).", "CCSD(T) in a quadruple-zeta basis, in PySCF, 3 runs (2 atoms): 148 to 262 s each on 8 vCPUs (AMD EPYC, Intel Xeon).", "ωB97X-D3(BJ) relaxations of a cation, with its vibrations, and its single points in four functionals and with spin–orbit coupling, in PySCF, 3 runs (1 to 2 atoms): 14 to 141 s each on 4 vCPUs (AMD EPYC, Intel Xeon).", "ωB97X-D3(BJ) relaxations of an anion, with its vibrations, and its single points in four functionals and with spin–orbit coupling, in PySCF, 3 runs (1 to 2 atoms): 33 to 185 s each on 4 vCPUs (AMD EPYC).", "CCSD(T) in a quadruple-zeta basis, in PySCF, 6 runs (1 atoms): 11 to 45 s each on 4 vCPUs (AMD EPYC)."]}